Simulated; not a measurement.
{"formula": "CsPbBr3", "space_group": "Pnma", "property": "an insulator's gap by GW with its levels iterated, and r²SCAN's screening held", "method": {"name": "evGW₀, starting from the crystal as relaxed in r²SCAN+rVV10", "program": "VASP 6.6.1; our DFT code", "as_run": ["evGW₀, by VASP on top of our DFT code's G₀W₀, on the structure that r²SCAN+rVV10 relaxed in our DFT code, without spin–orbit coupling or phonons. The levels in G are iterated, while the orbitals and the screening stay r²SCAN's."], "by_quantity": ["band gap, least direct gap: evGW₀"], "in_general": "The quasiparticle levels are put back into the Green's function until they reproduce themselves, while the orbitals and the screening stay r²SCAN's. That suits s and p semiconductors, and fails where r²SCAN's bands are poor. Spin–orbit coupling and phonons are left out. On nine simple solids it missed measured gaps, with phonons' effect removed, by 0.1 eV on average and 0.4 at worst. Our DFT code calculates the first step and VASP the further cycles. Our own scripts extrapolate the first step in plane waves and k-points, add the cycles' change, and interpolate onto denser bands."}, "notes": ["evGW₀, by VASP on top of our DFT code's G₀W₀, on the structure that r²SCAN+rVV10 relaxed in our DFT code, without spin–orbit coupling or phonons. The levels in G are iterated, while the orbitals and the screening stay r²SCAN's.", "Spin–orbit coupling on Pb can narrow the gap by tenths of an eV or more where its p or d states form a band edge, above all a degenerate one."], "values": {"band_gap_by_evGW₀_in_eV": 3.84, "least_direct_gap_by_evGW₀_in_eV": 3.84}, "structure": {"cell": {"a": 8.434, "b": 11.736, "c": 7.909}, "sites": [["Cs", "4c", 0.0727, 0.25, 0.4746], ["Pb", "4a", 0, 0, 0], ["Br", "4c", 0.4958, 0.25, 0.57], ["Br", "8d", 0.196, 0.5362, 0.6891]], "relaxed_in": "r²SCAN+rVV10", "starting_structure": "a measured one from the Crystallography Open Database"}, "notes_on_the_results": {"notes": ["Band gap by evGW₀: 3.84 eV, direct, at Γ.", "Between the two edge states r²SCAN gives a gap of 2.37 eV, one step of GW from it gives 3.67 and evGW₀ gives 3.84.", "One step keeps only the share Z of the correction, 0.79 at the top and 0.81 at the bottom, and iterating the levels restores part of the rest.", "Convergence: the first step is our DFT code's, extrapolated in its k-mesh and basis, with a remainder that is fitted to higher cutoffs in small cells. What the cycles add to it is VASP's, on 2 k-points with the screening cut off at 100 eV. The numerical error is about ±0.10 eV, its largest part from the first step's extrapolations."], "on_the_method": {"caveats": ["The numerical error is about ±0.10 eV, its largest part from the first step's extrapolations."], "uncertainty_of_the_calculation": {"band gap": "0.1 eV"}}}, "run_times": {"this_calculation": ["Our DFT code, G₀W₀@r²SCAN quasiparticle energies with their ground state, 4 runs (20 atoms): from 2.9 min (1 k-point, 2,077 bands, 105 eV screening cutoff) to 8.8 min (8 k-points, 1,866 bands, 100 eV screening cutoff) on 16 vCPUs (AMD EPYC), summing to 25 min.", "Our DFT code, G₀W₀@r²SCAN quasiparticle energies with their ground state (20 atoms, 1 k-point, 1,866 bands, 100 eV screening cutoff): 3.4 min on 4 vCPUs (AMD EPYC).", "Our DFT code, G₀W₀@r²SCAN quasiparticle energies with their ground state (20 atoms, 1 k-point, 7,616 bands, 260 eV screening cutoff): 22 min on 60 vCPUs (AMD EPYC).", "Our DFT code, r²SCAN+rVV10 single point with band energies (20 atoms, 18 k-points, bands at 1 k-point): 21 s on 4 vCPUs (AMD EPYC)."]}}